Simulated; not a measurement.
{"material": "amorphous Ga₂Zr₂O₇ on Si", "family": "amorphous insulators on silicon, germanium and other cubic channels", "design": {"channel": "Si", "host": "Ga", "guest": "Zr", "share": 0.5, "nitrogen": 0}, "what": "one periodic stack of amorphous Ga₂Zr₂O₇ and Si(001), with two interfaces", "formula": "Ga22Zr22O93Si88", "method": "A stack is periodic, with two abrupt interfaces on Si(001), and has no native oxide, interlayer, hydrogen or fixed charge. The insulator has just enough extra anions to take the electrons of the faces' cut bonds. The insulator was melted and quenched between the faces by the learned potential PET-MAD, with every mass set to 25 u, under restraints that keep the channel whole, its back bonds free of anions, the anions apart and the film unpolarised. Then r²SCAN relaxed it for up to about eight steps at one k-point, with the channel's inner planes held, and lined up the two sides by the potentials at their atoms. The insulator's edges are medians over 6 cells of the glass alone, which PET-MAD quenched and r²SCAN relaxed. They are from PBE0 with 1/ε∞ of exact exchange, in one snapshot of PET-MAD's zero-point and 300 K vibrations. The channel's edges are HSE06's at r²SCAN's lattice, with the valence edge raised as spin–orbit coupling raises r²SCAN's. The code is our DFT code, but for the channel's lattice and spin–orbit shift and the glass's ε∞, which are VASP's.", "check_against_measurements": {"summary": "This method failed its check, against internal photoemission from one group on 12 channels and photoemission from seven groups on silicon. Between channels, a change in the insulator's conduction edge over the channel's valence edge was 0.68 eV off (root mean square), where 0.5 was allowed and predicting no change gives 0.70. A change of insulator was 0.69 eV off for electrons, against 0.64, and 0.87 for holes, against 0.92. Without silica, both were about twice as far off as predicting no change. Against internal photoemission, the conduction edges of insulators other than silica lay 0.5 eV too low on silicon, on average, and 0.5 eV too high on germanium. Barriers for holes were 0.7 eV too high on average, and Al₂O₃'s and HfO₂'s on silicon 0.9 to 2.3 eV too high. Nine of the alloy channels weren't compared, SiGe among them. The channel's gap, which the barrier for electrons subtracts, is unchecked, as are the density, the permittivity and the bonds.", "properties": {}}, "caveats": ["The potential feels no long-range field, and it sets where the ions near the interface end up, and so the interface's dipole. Melting eight pairs again in r²SCAN moved their mean barriers by up to 0.7 eV, and the standard errors leave that out.", "A stack has a gap if r²SCAN gives it over 0.3 eV at its one k-point. The others are averaged in, and the mean is unsound if they are the majority.", "By our own rule, a cell is partly crystallised if its cations' strongest Bragg peak is over half a perfect crystal's. Glassy ones have 0.15 to 0.4 of it, and some lie between.", "The hybrid's gaps of these glasses can miss those of real films by about 2 eV either way. Silica's is 9.9 eV against a measured 8.9 (Afanas'ev and Stesmans, 2000)."], "against_photoemission": "This very pair wasn't compared. In the check's ZrO₂ on Si, the insulator's conduction edge over the channel's valence edge is 0.57 eV below the median of 3 series of measurements (whose values span 1.0 eV), and the barrier for holes is 0.30 eV above the median of 3 series of measurements (whose values span 0.6 eV). This design may miss by another amount.", "this_stack": {"electron_barrier_ev": 0.201, "hole_barrier_ev": 4.329, "r2scan_gap_at_one_k_point_ev": 0.792}, "mean_of_all_stacks": {"electron_barrier_ev": 0.515, "hole_barrier_ev": 4.017, "percent_with_a_gap": 90.0}, "partly_crystallised": false, "strongest_bragg_peak_of_the_cations": 0.211, "mean_atom_of_the_channel_faces": {"bonds_to_insulator_anions": 2.0, "bonds_to_insulator_cations": 0.0, "bonds_along_the_face": 0.0, "share_with_under_four_bonds": 0.0}, "largest_force_left_ev_angstrom": 0.127, "quench_ps": 13.8, "structure_from_learned_potential": {"lattice_angstrom": [[10.88, 0.0, 0.0], [0.0, 10.88, 0.0], [0.0, 0.0, 31.626]], "sites_fractional": [["Si", 0.0388, 0.0157, 0.4344], ["Si", 0.235, 0.2383, 0.4379], ["Si", 0.9955, 0.5399, 0.4376], ["Si", 0.2285, 0.7215, 0.4335], ["Si", 0.5204, 0.0199, 0.4266], ["Si", 0.7329, 0.219, 0.431], ["Si", 0.5342, 0.5158, 0.425], ["Si", 0.7258, 0.7328, 0.4222], ["Si", 0.1143, 0.3802, 0.3961], ["Si", 0.3739, 0.1354, 0.3892], ["Si", 0.1353, 0.873, 0.3891], ["Si", 0.3733, 0.6186, 0.3888], ["Si", 0.6389, 0.3698, 0.3853], ["Si", 0.8825, 0.1152, 0.3909], ["Si", 0.6192, 0.8771, 0.3825], ["Si", 0.8767, 0.63, 0.3839], ["Si", 0.0001, 0.2516, 0.3477], ["Si", 0.2547, 0.0029, 0.3454], ["Si", 0.0046, 0.7568, 0.344], ["Si", 0.2442, 0.494, 0.347], ["Si", 0.501, 0.253, 0.3443], ["Si", 0.7549, 1.0, 0.344], ["Si", 0.4923, 0.7471, 0.3435], ["Si", 0.7555, 0.4998, 0.3425], ["Si", 0.125, 0.125, 0.301], ["Si", 0.375, 0.375, 0.301], ["Si", 0.125, 0.625, 0.301], ["Si", 0.375, 0.875, 0.301], ["Si", 0.625, 0.125, 0.301], ["Si", 0.875, 0.375, 0.301], ["Si", 0.625, 0.625, 0.301], ["Si", 0.875, 0.875, 0.301], ["Si", 0.0, 0.0, 0.258], ["Si", 0.25, 0.25, 0.258], ["Si", 0.0, 0.5, 0.258], ["Si", 0.25, 0.75, 0.258], ["Si", 0.5, 0.0, 0.258], ["Si", 0.75, 0.25, 0.258], ["Si", 0.5, 0.5, 0.258], ["Si", 0.75, 0.75, 0.258], ["Si", 0.125, 0.375, 0.215], ["Si", 0.375, 0.125, 0.215], ["Si", 0.125, 0.875, 0.215], ["Si", 0.375, 0.625, 0.215], ["Si", 0.625, 0.375, 0.215], ["Si", 0.875, 0.125, 0.215], ["Si", 0.625, 0.875, 0.215], ["Si", 0.875, 0.625, 0.215], ["Si", 0.0, 0.25, 0.172], ["Si", 0.25, 0.0, 0.172], ["Si", 0.0, 0.75, 0.172], ["Si", 0.25, 0.5, 0.172], ["Si", 0.5, 0.25, 0.172], ["Si", 0.75, 0.0, 0.172], ["Si", 0.5, 0.75, 0.172], ["Si", 0.75, 0.5, 0.172], ["Si", 0.125, 0.125, 0.129], ["Si", 0.375, 0.375, 0.129], ["Si", 0.125, 0.625, 0.129], ["Si", 0.375, 0.875, 0.129], ["Si", 0.625, 0.125, 0.129], ["Si", 0.875, 0.375, 0.129], ["Si", 0.625, 0.625, 0.129], ["Si", 0.875, 0.875, 0.129], ["Si", 0.9995, 0.0017, 0.0843], ["Si", 0.249, 0.2503, 0.0852], ["Si", 0.9969, 0.5032, 0.0872], ["Si", 0.2526, 0.7474, 0.0867], ["Si", 0.4979, 0.0015, 0.0868], ["Si", 0.7518, 0.2512, 0.0841], ["Si", 0.501, 0.4992, 0.0843], ["Si", 0.7501, 0.7506, 0.0854], ["Si", 0.1227, 0.3812, 0.0451], ["Si", 0.3723, 0.1222, 0.0425], ["Si", 0.1267, 0.8699, 0.0443], ["Si", 0.3778, 0.6272, 0.0418], ["Si", 0.6252, 0.3767, 0.0397], ["Si", 0.883, 0.1318, 0.039], ["Si", 0.6248, 0.8787, 0.0442], ["Si", 0.8748, 0.6255, 0.0423], ["Si", 0.9873, 0.2886, 0.9966], ["Si", 0.2683, 0.9717, 0.0012], ["Si", 0.0249, 0.7262, 0.0008], ["Si", 0.2289, 0.5202, 0.0019], ["Si", 0.5183, 0.224, 0.0001], ["Si", 0.7291, 0.0233, 0.0019], ["Si", 0.4841, 0.775, 0.0001], ["Si", 0.7704, 0.4872, 0.9971], ["O", 0.2678, 0.1345, 0.6831], ["Zr", 0.7898, 0.7075, 0.8165], ["O", 0.2278, 0.2222, 0.8945], ["O", 0.8539, 0.1712, 0.6877], ["O", 0.6698, 0.0077, 0.8586], ["O", 0.4893, 0.2754, 0.5449], ["O", 0.958, 0.3703, 0.7833], ["Ga", 0.103, 0.3438, 0.9031], ["O", 0.1028, 0.6001, 0.7016], ["Ga", 0.6175, 0.7103, 0.6607], ["O", 0.7446, 0.2857, 0.7541], ["O", 0.957, 0.3676, 0.8784], ["O", 0.765, 0.3756, 0.631], ["O", 0.6245, 0.1194, 0.4427], ["O", 0.7312, 0.5491, 0.9524], ["Zr", 0.8472, 0.3998, 0.8339], ["O", 0.7752, 0.9628, 0.9574], ["O", 0.4024, 0.5211, 0.5422], ["O", 0.1726, 0.9931, 0.8305], ["O", 0.0007, 0.9936, 0.89], ["Zr", 0.39, 0.1369, 0.5667], ["O", 0.8264, 0.6907, 0.5506], ["O", 0.886, 0.6966, 0.7495], ["Ga", 0.262, 0.4794, 0.8204], ["O", 0.0134, 0.9535, 0.4812], ["O", 0.9077, 0.571, 0.8145], ["Zr", 0.2624, 0.6553, 0.7339], ["O", 0.5233, 0.7594, 0.867], ["O", 0.3198, 0.4804, 0.7298], ["O", 0.7894, 0.2658, 0.4753], ["O", 0.6154, 0.8513, 0.6906], ["O", 0.5103, 0.9923, 0.5521], ["O", 0.862, 0.1607, 0.8172], ["O", 0.4057, 0.9221, 0.7273], ["O", 0.782, 0.6774, 0.64], ["Ga", 0.6867, 0.1521, 0.8298], ["O", 0.7729, 0.9567, 0.7447], ["Zr", 0.0786, 0.0034, 0.5362], ["Ga", 0.1892, 0.2235, 0.6424], ["O", 0.3204, 0.7488, 0.5637], ["Ga", 0.5553, 0.4301, 0.8479], ["O", 0.1148, 0.6294, 0.4471], ["O", 0.7761, 0.9246, 0.5463], ["O", 0.9113, 0.8568, 0.8122], ["Zr", 0.399, 0.8617, 0.5173], ["Ga", 0.4094, 0.3803, 0.508], ["O", 0.2203, 0.4542, 0.877], ["O", 0.1544, 0.5627, 0.7836], ["Zr", 0.2621, 0.2903, 0.7304], ["O", 0.9943, 0.169, 0.5385], ["Zr", 0.9833, 0.0161, 0.8249], ["O", 0.4597, 0.2637, 0.9554], ["Ga", 0.4795, 0.6949, 0.8147], ["O", 0.0816, 0.2845, 0.7215], ["Zr", 0.0661, 0.3387, 0.5704], ["O", 0.2878, 0.2829, 0.4841], ["Ga", 0.7726, 0.5171, 0.664], ["O", 0.0122, 0.8921, 0.581], ["O", 0.625, 0.1235, 0.9886], ["O", 0.2759, 0.329, 0.7943], ["Zr", 0.4155, 0.0259, 0.6715], ["O", 0.2427, 0.6026, 0.619], ["O", 0.9086, 0.8889, 0.6752], ["O", 0.522, 0.6841, 0.6125], ["O", 0.5911, 0.08, 0.7057], ["O", 0.3111, 0.1214, 0.7677], ["O", 0.6675, 0.4887, 0.5518], ["Ga", 0.8364, 0.2333, 0.5278], ["O", 0.4447, 0.2932, 0.8564], ["Zr", 0.9884, 0.5348, 0.7522], ["Ga", 0.2557, 0.5918, 0.5596], ["O", 0.3477, 0.8965, 0.6381], ["O", 0.0597, 0.2687, 0.9531], ["O", 0.6201, 0.5559, 0.6885], ["Zr", 0.6281, 0.6385, 0.91], ["O", 0.3775, 0.875, 0.9879], ["O", 0.4979, 0.4376, 0.4655], ["Ga", 0.543, 0.606, 0.5592], ["O", 0.3841, 0.6608, 0.6829], ["O", 0.7802, 0.7527, 0.8828], ["Zr", 0.7619, 0.0089, 0.6817], ["O", 0.2007, 0.0111, 0.9578], ["Ga", 0.7251, 0.792, 0.5147], ["O", 0.4693, 0.3097, 0.7135], ["Ga", 0.9138, 0.3162, 0.6553], ["O", 0.5636, 0.7449, 0.5247], ["Zr", 0.4493, 0.4683, 0.6765], ["O", 0.1262, 0.6224, 0.9865], ["O", 0.2874, 0.7703, 0.4773], ["O", 0.006, 0.0439, 0.7602], ["Zr", 0.9186, 0.2157, 0.7486], ["O", 0.7164, 0.1936, 0.5681], ["O", 0.2281, 0.225, 0.5845], ["Ga", 0.5994, 0.2289, 0.7365], ["O", 0.2661, 0.003, 0.5361], ["Ga", 0.6632, 0.0303, 0.5712], ["O", 0.5128, 0.4074, 0.6231], ["O", 0.5472, 0.7283, 0.9566], ["O", 0.8728, 0.3818, 0.9868], ["Ga", 0.3947, 0.2091, 0.8095], ["O", 0.6847, 0.3127, 0.8486], ["O", 0.1485, 0.4764, 0.5434], ["O", 0.7257, 0.9564, 0.6209], ["Ga", 0.8288, 0.5285, 0.5299], ["O", 0.893, 0.3824, 0.5497], ["O", 0.4653, 0.9506, 0.467], ["Zr", 0.2158, 0.0417, 0.8965], ["O", 0.1364, 0.1259, 0.4483], ["O", 0.8933, 0.4488, 0.6987], ["O", 0.4349, 0.5297, 0.8188], ["Ga", 0.3561, 0.7348, 0.6256], ["Ga", 0.1439, 0.5108, 0.6539], ["O", 0.4617, 0.9351, 0.8055], ["O", 0.0195, 0.447, 0.6228], ["O", 0.5556, 0.158, 0.7897], ["Ga", 0.6339, 0.3464, 0.5881], ["Zr", 0.2837, 0.9346, 0.7781], ["O", 0.0264, 0.2173, 0.6271], ["O", 0.2814, 0.4514, 0.9605], ["O", 0.9071, 0.5275, 0.4785], ["O", 0.3844, 0.9972, 0.8874], ["O", 0.7849, 0.7999, 0.4629], ["Zr", 0.855, 0.8232, 0.6002], ["O", 0.9723, 0.7831, 0.9565], ["O", 0.2516, 0.3745, 0.6636], ["O", 0.6305, 0.6257, 0.4392], ["O", 0.3409, 0.7425, 0.7853], ["Zr", 0.5806, 0.9164, 0.7528], ["Zr", 0.8766, 0.8787, 0.9169], ["O", 0.4709, 0.1291, 0.6217], ["O", 0.6249, 0.7505, 0.7847], ["O", 0.1471, 0.8313, 0.7445], ["Zr", 0.9586, 0.8633, 0.7364], ["Ga", 0.5188, 0.932, 0.8619], ["O", 0.5097, 0.4916, 0.9024], ["Zr", 0.3708, 0.3645, 0.914], ["O", 0.6899, 0.5512, 0.8457]]}, "structure_after_r2scan": {"lattice_angstrom": [[10.88, 0.0, 0.0], [0.0, 10.88, 0.0], [0.0, 0.0, 31.626]], "sites_fractional": [["Si", 0.0344, 0.0169, 0.4322], ["Si", 0.2325, 0.2359, 0.4368], ["Si", 0.9943, 0.5379, 0.436], ["Si", 0.2242, 0.7216, 0.432], ["Si", 0.5183, 0.0188, 0.4256], ["Si", 0.7283, 0.2192, 0.4302], ["Si", 0.5322, 0.5175, 0.4248], ["Si", 0.7235, 0.7342, 0.4204], ["Si", 0.1127, 0.3797, 0.3963], ["Si", 0.3715, 0.134, 0.3891], ["Si", 0.1321, 0.8734, 0.3885], ["Si", 0.3713, 0.6193, 0.3889], ["Si", 0.6356, 0.3706, 0.3855], ["Si", 0.879, 0.117, 0.3905], ["Si", 0.6167, 0.8779, 0.3817], ["Si", 0.8749, 0.6299, 0.3836], ["Si", 0.9997, 0.2511, 0.3473], ["Si", 0.2534, 0.002, 0.3448], ["Si", 0.0031, 0.7555, 0.3434], ["Si", 0.2437, 0.4938, 0.3468], ["Si", 0.4997, 0.2521, 0.3442], ["Si", 0.7537, 0.9997, 0.3435], ["Si", 0.4912, 0.7461, 0.3432], ["Si", 0.7539, 0.4987, 0.3424], ["Si", 0.125, 0.125, 0.301], ["Si", 0.375, 0.375, 0.301], ["Si", 0.125, 0.625, 0.301], ["Si", 0.375, 0.875, 0.301], ["Si", 0.625, 0.125, 0.301], ["Si", 0.875, 0.375, 0.301], ["Si", 0.625, 0.625, 0.301], ["Si", 0.875, 0.875, 0.301], ["Si", 0.0, 0.0, 0.258], ["Si", 0.25, 0.25, 0.258], ["Si", 0.0, 0.5, 0.258], ["Si", 0.25, 0.75, 0.258], ["Si", 0.5, 0.0, 0.258], ["Si", 0.75, 0.25, 0.258], ["Si", 0.5, 0.5, 0.258], ["Si", 0.75, 0.75, 0.258], ["Si", 0.125, 0.375, 0.215], ["Si", 0.375, 0.125, 0.215], ["Si", 0.125, 0.875, 0.215], ["Si", 0.375, 0.625, 0.215], ["Si", 0.625, 0.375, 0.215], ["Si", 0.875, 0.125, 0.215], ["Si", 0.625, 0.875, 0.215], ["Si", 0.875, 0.625, 0.215], ["Si", 0.0, 0.25, 0.172], ["Si", 0.25, 0.0, 0.172], ["Si", 0.0, 0.75, 0.172], ["Si", 0.25, 0.5, 0.172], ["Si", 0.5, 0.25, 0.172], ["Si", 0.75, 0.0, 0.172], ["Si", 0.5, 0.75, 0.172], ["Si", 0.75, 0.5, 0.172], ["Si", 0.125, 0.125, 0.129], ["Si", 0.375, 0.375, 0.129], ["Si", 0.125, 0.625, 0.129], ["Si", 0.375, 0.875, 0.129], ["Si", 0.625, 0.125, 0.129], ["Si", 0.875, 0.375, 0.129], ["Si", 0.625, 0.625, 0.129], ["Si", 0.875, 0.875, 0.129], ["Si", 0.9992, 0.0014, 0.0845], ["Si", 0.2492, 0.2498, 0.0856], ["Si", 0.9967, 0.5028, 0.0873], ["Si", 0.2525, 0.7469, 0.0866], ["Si", 0.4975, 0.0013, 0.0867], ["Si", 0.7517, 0.2509, 0.0842], ["Si", 0.501, 0.4989, 0.0845], ["Si", 0.7498, 0.7507, 0.0857], ["Si", 0.1217, 0.3788, 0.0454], ["Si", 0.371, 0.1222, 0.0422], ["Si", 0.1257, 0.8702, 0.0443], ["Si", 0.3771, 0.6248, 0.0413], ["Si", 0.6245, 0.3761, 0.0398], ["Si", 0.8817, 0.1302, 0.039], ["Si", 0.6242, 0.8774, 0.0442], ["Si", 0.873, 0.6253, 0.0425], ["Si", 0.9847, 0.2868, 0.9979], ["Si", 0.2684, 0.9704, 0.0017], ["Si", 0.0249, 0.7241, 0.0022], ["Si", 0.226, 0.5179, 0.0026], ["Si", 0.5189, 0.2228, 0.001], ["Si", 0.727, 0.0226, 0.0026], ["Si", 0.4821, 0.7748, 0.0011], ["Si", 0.7703, 0.4854, 0.9979], ["O", 0.2571, 0.1338, 0.6832], ["Zr", 0.7842, 0.706, 0.8179], ["O", 0.2242, 0.2207, 0.8949], ["O", 0.8473, 0.167, 0.6871], ["O", 0.6621, 0.0069, 0.8567], ["O", 0.4853, 0.2764, 0.5449], ["O", 0.9393, 0.3707, 0.7835], ["Ga", 0.1012, 0.3432, 0.9055], ["O", 0.0958, 0.5948, 0.7019], ["Ga", 0.6107, 0.7064, 0.6582], ["O", 0.7335, 0.2761, 0.752], ["O", 0.9562, 0.3659, 0.8796], ["O", 0.7557, 0.3721, 0.6303], ["O", 0.6213, 0.1185, 0.4424], ["O", 0.7283, 0.547, 0.9528], ["Zr", 0.843, 0.4036, 0.8371], ["O", 0.7734, 0.9607, 0.9577], ["O", 0.3929, 0.5172, 0.5426], ["O", 0.1652, 0.9926, 0.8293], ["O", 0.9975, 0.9893, 0.8897], ["Zr", 0.3818, 0.1379, 0.5649], ["O", 0.8164, 0.6867, 0.5481], ["O", 0.8795, 0.6922, 0.7497], ["Ga", 0.2552, 0.4765, 0.821], ["O", 0.0054, 0.9548, 0.4792], ["O", 0.9055, 0.5729, 0.8165], ["Zr", 0.2557, 0.6504, 0.7339], ["O", 0.5185, 0.7578, 0.8667], ["O", 0.316, 0.4763, 0.7306], ["O", 0.7814, 0.2679, 0.4752], ["O", 0.6083, 0.8445, 0.6893], ["O", 0.5019, 0.9925, 0.5524], ["O", 0.8543, 0.1584, 0.8169], ["O", 0.3966, 0.9167, 0.7266], ["O", 0.774, 0.6747, 0.6377], ["Ga", 0.6799, 0.1527, 0.8293], ["O", 0.7607, 0.9523, 0.7445], ["Zr", 0.0737, 0.0025, 0.5334], ["Ga", 0.1816, 0.2232, 0.642], ["O", 0.3123, 0.747, 0.5625], ["Ga", 0.5491, 0.4288, 0.8484], ["O", 0.1118, 0.629, 0.4467], ["O", 0.7634, 0.9199, 0.545], ["O", 0.9049, 0.8553, 0.8114], ["Zr", 0.3928, 0.8611, 0.5157], ["Ga", 0.4059, 0.3795, 0.5067], ["O", 0.2157, 0.452, 0.8771], ["O", 0.1474, 0.5577, 0.7835], ["Zr", 0.2544, 0.2886, 0.7308], ["O", 0.9863, 0.1659, 0.5386], ["Zr", 0.9763, 0.0148, 0.8255], ["O", 0.4591, 0.2644, 0.9561], ["Ga", 0.4732, 0.6921, 0.815], ["O", 0.0732, 0.2865, 0.7239], ["Zr", 0.0554, 0.3379, 0.57], ["O", 0.2876, 0.2781, 0.4834], ["Ga", 0.7656, 0.515, 0.6627], ["O", 0.0036, 0.8894, 0.5776], ["O", 0.6242, 0.1226, 0.9877], ["O", 0.2688, 0.3261, 0.7947], ["Zr", 0.4039, 0.0243, 0.6713], ["O", 0.2242, 0.607, 0.6172], ["O", 0.9032, 0.8892, 0.6777], ["O", 0.5114, 0.6807, 0.6112], ["O", 0.5804, 0.0732, 0.7047], ["O", 0.3054, 0.119, 0.7677], ["O", 0.6596, 0.4871, 0.5513], ["Ga", 0.8294, 0.2297, 0.5269], ["O", 0.4389, 0.2922, 0.8567], ["Zr", 0.9805, 0.5314, 0.7525], ["Ga", 0.246, 0.5907, 0.5582], ["O", 0.3378, 0.893, 0.6383], ["O", 0.0561, 0.2622, 0.9539], ["O", 0.612, 0.5535, 0.6869], ["Zr", 0.6242, 0.6364, 0.9116], ["O", 0.3766, 0.8741, 0.9872], ["O", 0.4982, 0.4446, 0.467], ["Ga", 0.5339, 0.6034, 0.5577], ["O", 0.3707, 0.653, 0.6813], ["O", 0.7767, 0.7507, 0.8834], ["Zr", 0.756, 0.004, 0.6813], ["O", 0.2011, 0.0087, 0.9576], ["Ga", 0.7149, 0.7885, 0.512], ["O", 0.4597, 0.3039, 0.7121], ["Ga", 0.9028, 0.3125, 0.6553], ["O", 0.5549, 0.7422, 0.5239], ["Zr", 0.4427, 0.4638, 0.6761], ["O", 0.1249, 0.6208, 0.9868], ["O", 0.2811, 0.7717, 0.4763], ["O", 0.9953, 0.042, 0.7602], ["Zr", 0.9078, 0.2134, 0.7489], ["O", 0.7095, 0.1906, 0.5676], ["O", 0.2192, 0.2234, 0.5842], ["Ga", 0.5871, 0.221, 0.7358], ["O", 0.2608, 0.0036, 0.5349], ["Ga", 0.6552, 0.028, 0.5709], ["O", 0.5053, 0.4024, 0.6228], ["O", 0.5443, 0.7282, 0.9568], ["O", 0.873, 0.3818, 0.9861], ["Ga", 0.3864, 0.2072, 0.8105], ["O", 0.6798, 0.3134, 0.848], ["O", 0.1396, 0.4733, 0.5428], ["O", 0.7225, 0.9544, 0.6201], ["Ga", 0.8205, 0.5243, 0.5271], ["O", 0.8836, 0.3799, 0.5489], ["O", 0.4652, 0.9482, 0.4667], ["Zr", 0.2087, 0.0406, 0.8969], ["O", 0.1328, 0.1249, 0.4483], ["O", 0.8834, 0.4454, 0.6984], ["O", 0.4292, 0.5267, 0.8187], ["Ga", 0.345, 0.7323, 0.6242], ["Ga", 0.1348, 0.5102, 0.6531], ["O", 0.457, 0.9292, 0.8042], ["O", 0.0095, 0.4467, 0.6223], ["O", 0.546, 0.1602, 0.7903], ["Ga", 0.6247, 0.3439, 0.5864], ["Zr", 0.2779, 0.9317, 0.7783], ["O", 0.0188, 0.2182, 0.6272], ["O", 0.2719, 0.4479, 0.9599], ["O", 0.9058, 0.5235, 0.4773], ["O", 0.3772, 0.0005, 0.8843], ["O", 0.7807, 0.8025, 0.4616], ["Zr", 0.8471, 0.8192, 0.596], ["O", 0.9723, 0.7798, 0.9571], ["O", 0.2429, 0.3746, 0.6633], ["O", 0.6287, 0.6278, 0.4387], ["O", 0.3344, 0.7376, 0.7853], ["Zr", 0.5731, 0.9051, 0.751], ["Zr", 0.8756, 0.8748, 0.9186], ["O", 0.4564, 0.1262, 0.6211], ["O", 0.6186, 0.7425, 0.7843], ["O", 0.141, 0.8282, 0.745], ["Zr", 0.9528, 0.8606, 0.738], ["Ga", 0.5123, 0.9301, 0.8611], ["O", 0.5056, 0.4898, 0.9027], ["Zr", 0.3675, 0.3613, 0.9153], ["O", 0.6849, 0.5496, 0.8457]]}, "definitions": "The barrier for holes is the channel's valence edge less the insulator's, and that for electrons is the insulator's conduction edge less the channel's. By our own rule, the glass's valence edge passes over one filled level for every 20 anions, which in oxides usually puts it 0.2 to 0.7 eV under the highest, and with nitrogen can put it further. Its conduction edge passes over up to as many empty levels that are spread over fewer than ten atoms.", "run_times": ["r²SCAN and HSE06 on the channel's crystal in our DFT code (8 atoms): 26 s on 16 vCPUs (Intel Xeon).", "melt, quench and vibrations of the glass with PET-MAD, 6 runs (110 atoms): 1,661 to 1,994 s each on 4 vCPUs (AMD EPYC).", "r²SCAN relaxation of the glass in our DFT code, 6 runs (110 atoms): 145 to 671 s each on 16 vCPUs (AMD EPYC, Intel Xeon).", "levels of the glass in our DFT code, once with HSE06 and twice with dielectric-dependent PBE0, 6 runs (110 atoms): 253 to 833 s each on 16 vCPUs (AMD EPYC, Intel Xeon).", "melt and quench of the insulator on the channel with PET-MAD, 10 runs (225 atoms): 524 to 4,263 s each on 16 vCPUs (AMD EPYC, Intel Xeon).", "r²SCAN relaxation of the stack in our DFT code, 10 runs (225 atoms): 113 to 406 s each on 16 vCPUs (AMD EPYC, Intel Xeon)."]}